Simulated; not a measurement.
{"step": "MoO2Br2* → MoO2Br* + Br*", "covered_by": "B*, 18 in the cell, or 16.2 a nm²", "face": "Mo(321)", "about": "Part of a network of reactions for the thermal atomic layer deposition of Mo on itself. The slab was cut from the crystal at rev-vdW-DF2's lattice (a = 3.149 Å), and is 8.2 Å thick, with its lowest 45% of atoms held. It has narrow (110) terraces, between close-packed steps. In rev-vdW-DF2's tests of this slab with Cl, CO and an adatom, a finer k-mesh than the energies' moved an energy of adsorption by up to 0.02 eV (0.9%), a wider cell (where the site was the same) by 0.010 eV (0.5%), and more held layers by 0.007 eV (0.4%), where the percentages are of those energies' mean size.", "method": "Plane-wave PAW DFT in our DFT code. rev-vdW-DF2 made the structures and vibrations, from starts that learned potentials proposed, and r²SCAN+rVV10, optB88-vdW and RPBE are single points on those structures. optB88-vdW is close kin to rev-vdW-DF2, so their agreement shows little. RPBE has no dispersion, so it binds large fragments too weakly, to the slab and to each other. A star marks what is adsorbed. Energies are electronic, with no zero-point energy unless they say so. PET-MAD ran with D3 dispersion. The slab is Mo66, with its lowest 30 atoms held, in a cell of 1.11 nm² by 27.5 Å, with a dipole correction. Its k-mesh is 2×2 shifted for structures and 3×3 for energies, which are extrapolated from a Gaussian smearing of 0.2 eV. Each energy had a search for lower electronic states. rev-vdW-DF2's also tested for a magnet, and the other methods have spin only where it found one. In a bond or a structure the slab's atoms are marked (s) and the layer's (l), and z is from the slab's highest atom under the layer alone. Atoms count as bonded within 1.22 times the sum of their covalent radii plus 0.1 Å, and hollows of different stacking aren't told apart. Wavenumbers are with the slab held still, so by the reduced mass the stretch of a bond to one of its atoms is too low, by up to about half where that atom is much the lighter. The layer is held still too, so the stretch of a heavy atom's bond to one of its light atoms can be several times too low. The layer serves as the surface. Its atoms stay near their places in the lowest arrangement found in which all touch the slab, and none of the slab's moves by over about 1.8 Å. Each energy is taken against that layer alone. Whatever the equation names is added to the whole layer. Whether such a layer would form, or last at a process's temperature, isn't tested here. Each reactant and product is at its lowest found, in a cell of its own with the whole layer.", "the_layer_alone_in_rev-vdW-DF2": {"copies_by_their_bonds": {"B to 3 Mo": 10, "B to 4 Mo": 6, "B to 5 Mo": 2}, "contacts_of_bonding_length_between_copies": {"B–B": 26}, "it_rebuilds_the_face": "It moves atoms of the slab by up to about 1.2 Å."}, "search": "The learned potential PET-MAD began 18 scans and 40 guesses with the bonds half made, and refined the lowest. DFT tried 2 of its lowest paths, and a lower one may exist. Moves between sites are taken to be faster than the step.", "known_errors": ["Against 15 barriers of small molecules on Ru, Rh, Ir and NiAl, derived from measurements (three are those of functionals that match molecular beams, one of them RPBE), the mean absolute error was 0.41 eV (46% of the mean size) in rev-vdW-DF2, 0.50 (55%) in r²SCAN+rVV10, 0.35 (39%) in optB88-vdW and 0.16 (18%) in RPBE. On average rev-vdW-DF2 put the 7 from the gas 0.56 eV (77%) too low, the 5 splittings on the surface 0.29 eV (31%) too low and the 3 recombinations 0.28 eV (22%) too high. In rev-vdW-DF2, 29 differences between them of over 0.2 eV (0.87 on average) were 58% off, and 86% had the right sign. So rev-vdW-DF2 missed our pass mark (0.2 eV and 25%, with differences under 50% off and 85% right in sign). RPBE met it. Trends between faces are barely tested. No measured case had a halogen, a precursor or a large ligand, or was on Mo or a silicide.", "In all 26 whole reactions that were checked against tabulated enthalpies (of metal halides, carbonyls and RuO₄), all four methods put the way from the gaseous precursor to the film too far uphill, by a mean 1.6 to 1.9 eV a molecule (47% to 57% of the mean size). Their spread doesn't show this error, and how it's shared among the steps is unknown.", "That check is of clean faces. Among spectators only two values were checked, water's binding among O on Ru and CO's barrier to burning among O on Rh (with 0.44 of a layer, against the measured 0.5), and the mean absolute error was 0.18 eV (20% of the mean size) in rev-vdW-DF2, 0.33 (37%) in r²SCAN+rVV10, 0.18 (21%) in optB88-vdW and 0.27 (30%) in RPBE. These are too few for a pass.", "A lower arrangement may exist. A fragment that is no step's reactant has seldom had such a start.", "Of 161 random states and tops on covered faces, a search twice as long from another seed found one lower by over 0.1 eV for 29 (18%), by 1.12 eV at most, and only a higher one for 25. It found one for 1 of the 2 that had none.", "In 14 random cases with no spin in the narrower cells, VASP's r²SCAN+rVV10 gave the saddles' heights over their two ends within 0.008 eV of this program's on average (1.0% of their mean size), and 0.04 eV at worst."], "outcome": "The top is a saddle that was converged on DFT's forces, with a negative curvature along its mode. DFT relaxations from its two sides gave the structures before and after it. Those could stop at 0.05 eV/Å, so either may be a shelf and no true minimum.", "top_above_the_reactants_eV": {"covered": {"rev-vdW-DF2": 0.31, "r²SCAN+rVV10": 0.36, "optB88-vdW": 0.38, "RPBE": 0.75, "range": "0.44 eV, 98% of their mean size (0.07 eV without RPBE)"}}, "top_above_the_free_molecule_eV": {"covered": {"rev-vdW-DF2": -3.16, "r²SCAN+rVV10": -3.3, "optB88-vdW": -3.13, "RPBE": -1.17, "range": "2.13 eV, 79% of their mean size (0.17 eV without RPBE)", "signs": "agree"}}, "rates": {"about": "By transition-state theory, at kT/h over the highest in free energy of the top and the two sides, with no tunnelling, diffusion or count of equivalent paths. Where two fragments meet, a constant is per site, and is to be multiplied by both coverages. The adsorbate's atoms vibrate harmonically on a rigid slab, with imaginary modes and those under 50 cm⁻¹ raised to that, which understates the entropy of what is loosely bound. They leave out the layer's own vibrations and the entropy of its arrangements. The products apart have no energy here, so no rise to them is counted.", "°C": [200, 300, 400], "forward": {"rev-vdW-DF2_zero_point_change_to_the_top_eV": -0.02, "rev-vdW-DF2_prefactor_over_the_top_at_300_°C_per_s": "4.2e+12", "log10_rate_constant_per_s": {"rev-vdW-DF2": [9.5, 10.0, 10.4], "r²SCAN+rVV10": [9.0, 9.6, 10.1], "optB88-vdW": [8.8, 9.4, 9.9], "RPBE": [4.8, 6.2, 7.1], "range": [4.7, 3.8, 3.3], "range_without_RPBE": [0.7, 0.6, 0.5]}}, "from_the_gas": {"about": "Of an ideal gas that is trapped at every collision, and then either leaves or takes this step, on 15 sites a nm².", "collisions_per_site_and_s_at_10_Pa": [4800.0, 4300.0, 4000.0], "log10_chance_per_collision": {"rev-vdW-DF2": [0.0, 0.0, 0.0], "r²SCAN+rVV10": [0.0, 0.0, 0.0], "optB88-vdW": [0.0, 0.0, 0.0], "RPBE": [0.0, 0.0, 0.0], "range": [0.0, 0.0, 0.0], "range_without_RPBE": [0.0, 0.0, 0.0]}}}, "in_rev-vdW-DF2": {"apart": {"MoO2Br2*": "Mo to 2 B and 2 Mo; Br to 1 Mo; O to 1 B; O to 1 Mo"}, "along_the_path": {"before": {"eV_against_the_top_on_the_structures_mesh": -0.1, "parting_Mo1–Br2_Å": 2.92, "bonded": "Mo to 3 B and 3 Mo; Br to 2 Mo; O to 3 Mo; O to 1 B"}, "top": {"eV_against_the_top_on_the_structures_mesh": 0.0, "parting_Mo1–Br2_Å": 3.42, "bonded": "Mo to 3 B and 3 Mo; Br to 1 Mo; O to 3 Mo; O to 1 B"}, "after": {"eV_against_the_top_on_the_structures_mesh": -0.06, "parting_Mo1–Br2_Å": 4.34, "bonded": "Mo to 3 B and 3 Mo; Br to 1 Mo; O to 3 Mo; O to 1 B"}}, "at_the_top": {"bonds_to_the_slab_Å": {"Mo1–B(l)": [2.12, 2.5, 2.66], "Mo1–Mo(s)": [2.69, 2.71, 3.13], "Br2–Mo(s)": [2.57], "O4–Mo(s)": [1.99, 2.16, 2.16], "O5–B(l)": [1.42]}, "own_bonds_Å": {"Mo1–Br3": 2.46, "Mo1–O4": 2.07, "Mo1–O5": 1.91}, "bader_charge_e": -1.82, "bader_charges_e": {"Mo1": 1.37, "Br2": -0.44, "Br3": -0.4, "O4": -1.1, "O5": -1.25}, "work_function_eV": {"the_layer_alone": 5.0, "with_it": 5.76}, "wavenumbers_cm-1": "28i 39 54 56 96 160 161 201 246 257 338 414 570 599 668", "structure_Å": "Mo1 0.00 0.00 1.24; Br2 2.98 1.11 2.50; Br3 -1.37 0.54 3.22; O4 -0.52 1.90 0.60; O5 0.63 -1.72 1.76; Mo(s) -1.76 1.23 -1.04; Mo(s) 0.11 -0.80 -1.34; Mo(s) 1.38 1.62 -0.41; B(l) -1.77 -0.59 0.24; B(l) 2.06 -0.50 -0.36; B(l) 0.36 -2.37 0.53; Mo(s) 3.87 0.62 0.14; Mo(s) -0.57 3.64 -0.37"}}, "notes": ["The clean face's top is no saddle."], "doubts": ["Some of these results are doubtful; see the notes after them."], "notes_on_the_results": {"doubts": ["On PET-MAD 25 of 112 starts of MoO2Br2* broke up, so it may split as it lands. Its state is only the lowest that stayed whole.", "In rev-vdW-DF2 1 of 5 starts of MoO2Br2* on the clean face didn't stay as they were. The lowest of those became MoO2Br* + Br*, 0.12 eV below the given state, which may be short-lived.", "On PET-MAD 83 of 112 starts of MoO2Br2* on the clean face broke up, so it may split as it lands. Its state is only the lowest that stayed whole."]}, "run_times": ["a search for a fragment's layers with the learned potential PET-MAD (92 atoms): 2,033 s on 16 vCPUs (AMD EPYC).", "anneals by molecular dynamics, and relaxations with a learned potential, and not DFT (84 atoms): 122 s on one shared H100.", "relaxations with a learned potential, and not DFT (84 atoms): 2 s on one shared H100.", "rev-vdW-DF2 relaxation of a slab in our DFT code, 5 runs (84 atoms): 92 to 237 s each on 16 vCPUs (AMD EPYC, Intel Xeon).", "rev-vdW-DF2 single point on a slab in our DFT code, with a search for lower electronic states, 4 runs (84 to 89 atoms): 67 to 720 s each on 16 vCPUs (Intel Xeon).", "a search for a fragment's poses with the learned potential PET-MAD (89 atoms): 1,724 s on 16 vCPUs (Intel Xeon).", "a search for a step's saddles with the learned potential PET-MAD (89 atoms): 706 s on 16 vCPUs (AMD EPYC).", "rev-vdW-DF2 search for a saddle and its ends in our DFT code, with the learned potential PET-MAD choosing the steps (89 atoms): 1,154 s on 16 vCPUs (Intel Xeon).", "r²SCAN+rVV10 single point on a slab in our DFT code, with a search for lower electronic states, 2 runs (84 to 89 atoms): 187 to 250 s each on 16 vCPUs (AMD EPYC).", "optB88-vdW single point on a slab in our DFT code, with a search for lower electronic states, 2 runs (84 to 89 atoms): 102 to 124 s each on 16 vCPUs (AMD EPYC, Intel Xeon).", "RPBE single point on a slab in our DFT code, with a search for lower electronic states, 2 runs (84 to 89 atoms): 69 to 118 s each on 16 vCPUs (AMD EPYC, Intel Xeon).", "rev-vdW-DF2 force constants of an adsorbate by finite differences in our DFT code (89 atoms): 672 s on 16 vCPUs (Intel Xeon)."]}